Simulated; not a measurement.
{"formula": "YZr2F11", "space_group": "Ibam", "property": "surface energy and band edges", "of": {"face": "(0 1 1)", "terminations": ["F, with F at 0.29 Å and F at 0.42 Å beneath it as cut", "F, with F at 0.12 Å and ZrF at 1.01 Å beneath it as cut"]}, "method": {"name": "r²SCAN on a slab", "program": "dft"}, "notes": ["The cut breaks 5.3 Zr–F (2.05 to 2.09 Å) and 3.6 Y–F (2.27 Å) bonds per nm², for the two new faces together.", "The slab's two sides differ, so its energy and stress are their means, and any pair of numbers is in the order of the terminations.", "The slab is bare and stoichiometric. A learned potential (PET-OMat) chose its cut.", "The remaining notes are on the crystal's structure and ground state.", "The gap of a halide in r²SCAN is typically 25 to 35% too narrow, by our tests."], "caution": "Some of these results are doubtful; see the notes after them.", "values": {"mean_surface_energy_J_per_m2": null, "ionisation_energy_eV": null, "electron_affinity_eV": null}, "structure": {"cell": {"a": 7.747, "b": 9.923, "c": 10.594}, "sites": [["Y", "4a", 0, 0, 0.25], ["Zr", "8j", 0.1369, 0.3184, 0], ["F", "4d", 0.5, 0, 0], ["F", "8j", 0.1286, 0.7174, 0], ["F", "16k", 0.101, 0.1804, 0.14], ["F", "16k", 0.2286, 0.0752, 0.3671]], "relaxed_in": "r²SCAN", "starting_structure": "a calculated one from the Alexandria database", "slab": {"atoms": 84, "thickness_A": 21.7, "surface_cell": {"a": 7.75, "b": 8.23, "gamma": 61.9}}}, "ground_state": {"method": "r²SCAN", "program": "dft", "energy_above_hull_meV_per_atom": 9, "magnetic_order": "none"}, "notes_on_the_results": {"notes": ["As cut, the slab has an electric field inside, from a polar cut or from charge that passes between its sides, and it wasn't relaxed. Another termination of this face needn't have one. Such a field tilts a slab's levels, and makes its energy depend on its thickness. So its figures are unreliable, and none is given as a value."], "on_the_method": {"known_error": "None applies, since it gives no value."}}, "run_times": {"this_property": ["The learned potential PET-OMat, first guess at the structure, which DFT may not use (28 atoms): 13 s on 4 vCPUs (AMD EPYC).", "The learned potential PET-OMat, screening and relaxations of candidate slabs, 5 runs: from 2.3 min (at most 128 atoms, 1 face) to 16 min (at most 128 atoms, 13 faces) on 16 vCPUs, summing to 37 min.", "r²SCAN relaxation in a fixed cell, 7 runs (4 k-points, cell with vacuum): from 50 s (84 atoms, 6 steps) to 4.8 min (168 atoms, 10 steps) on 16 vCPUs (Intel Xeon), summing to 15 min.", "r²SCAN single point, 16 runs: from 10 s (28 atoms, 42 k-points) to 12 min (84 atoms, 49 k-points, cell with vacuum) on 16 vCPUs, summing to 26 min.", "r²SCAN single point, 2 runs (28 atoms, 36 k-points): 31 to 35 s each on 4 vCPUs (Intel Xeon).", "r²SCAN single point with band energies, 3 runs (6 k-points, cell with vacuum): from 1.7 min (140 atoms, bands at 17 k-points) to 7.6 min (168 atoms, bands at 12 k-points) on 16 vCPUs, summing to 13 min.", "r²SCAN single point with band energies, 2 runs (28 atoms, bands at 1 k-point): 18 s (16 k-points) and 21 s (3×3×3 k-mesh) on 4 vCPUs (Intel Xeon).", "HSE06 single point with band energies (28 atoms, 16 k-points, bands at 3 k-points): 16 s on 16 vCPUs (AMD EPYC).", "HSE06 single point, 2 runs (84 atoms, cell with vacuum): 84 s (2 k-points) and 4.1 min (4 k-points) on 16 vCPUs (Intel Xeon).", "Together these used 26 vCPU-hours.", "These runs were for 6 cuts of its faces together."]}}